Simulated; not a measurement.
{"formula": "Ca2FeTaO6", "space_group": "P2_1/c", "property": "effective masses", "method": {"name": "r²SCAN+U without spin–orbit coupling or phonons, as the bare bands' conductivity masses, averaged over each edge's carriers at 300 K", "program": "The DFT code and BoltzTraP2 26.3.1"}, "notes": ["A carrier's mass is the harmonic mean over directions.", "The distance to the next band is the least at one k-point, among the states within 0.1 eV of the edge.", "The moments are held in their order, which a real crystal may have lost at 300 K. Another order, even of nearly the same energy, can halve or double a heavy mass.", "These masses can depend strongly on the U, and with the same U two codes differed by a quarter in one of our tests. Real carriers in such a crystal may hop as small polarons, which are left out.", "The remaining notes are on the crystal's structure and ground state.", "In our tests on oxides, the gap in r²SCAN with a U missed measured ones by 0.5 eV on average, and was about as often too wide as too narrow.", "r²SCAN+U can choose the wrong magnetic order, or give one to a crystal that really has none."], "caution": "Some of these results are doubtful; see the notes after them.", "values": {"electron_mass_mₑ": 4.8, "electron_masses_by_direction_mₑ": {"along b": 2.8, "at 20° from the normal to the bc plane": 4.3, "along [10−1]": 38}, "electron_density_of_states_mass_mₑ": 5.0, "effective_density_of_conduction_states_at_300_K_per_cm3": 2.8e+20, "distance_to_the_next_conduction_band_of_its_spin_eV": 0.0, "hole_mass_mₑ": 3.6, "hole_masses_by_direction_mₑ": {"at 3° from the normal to the ab plane": 1.8, "along b": 6.4, "at 3° from a": 8.3}, "hole_density_of_states_mass_mₑ": 3.9, "effective_density_of_valence_states_at_300_K_per_cm3": 1.9e+20, "distance_to_the_next_valence_band_of_its_spin_eV": 0.0}, "structure": {"cell": {"a": 5.428, "b": 5.566, "c": 9.441, "beta": 124.91}, "sites": [["Ca", "4e", 0.2371, 0.0486, 0.7486], ["Fe", "2a", 0, 0, 0], ["Ta", "2d", 0.5, 0, 0.5], ["O", "4e", 0.1612, 0.2026, 0.4546], ["O", "4e", 0.2511, 0.7089, 0.4518], ["O", "4e", 0.3417, 0.0272, 0.2523]], "relaxed_in": "r²SCAN+U (U = 2.5 eV on Fe)", "starting_structure": "a guess, made by putting other elements into another crystal's structure, and relaxing or resizing it with learned potentials"}, "ground_state": {"method": "r²SCAN+U", "program": "dft", "energy_above_hull_meV_per_atom": 0, "magnetic_order": "antiferromagnetic"}, "notes_on_the_results": {"notes": ["The magnetic cell is twice as large as the crystal's primitive cell. That folds the bands, so the next band can be the same one, brought from another wavevector.", "The remaining notes are on the crystal's structure and ground state.", "Learned potentials relaxed some other structures of this formula and put them higher, and DFT didn't calculate them, so one may still be lower."], "on_the_method": {"known_error": "We have no test on magnets or on bands as narrow as its electrons' and holes', whose masses depend strongly on the functional and the U, and whose real carriers often hop as small polarons."}}, "run_times": {"this_property": ["r²SCAN+U single point with band energies, 7 runs (40 atoms, 96 k-points, spin-polarised): from 57 s (bands at 39 k-points) to 3.6 min (bands at 261 k-points) on 16 vCPUs (AMD EPYC), summing to 17 min.", "BoltzTraP2, band interpolation and Boltzmann transport (40 atoms, 20 bands, 537 irreducible k-points): 7 s on 4 vCPUs (AMD EPYC).", "Together these used 4.5 vCPU-hours."]}}